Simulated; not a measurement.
{"fragment": "SiH3CH3", "formula": "SiCH6", "covered_by": "C6H6*, 3 in the cell, or 1.8 a nm²", "abbreviations": {"C6H6": "benzene, C6H6"}, "face": "tetragonal MoSi₂(112)", "about": "Part of a network of reactions for the thermal atomic layer deposition of MoSi2 on itself. The slab was cut from the crystal at rev-vdW-DF2's lattice (a = 3.215, c = 7.867 Å), and is 8.3 Å thick, with its lowest 57% of atoms held and Si outermost. In rev-vdW-DF2 it had the lowest surface energy of 19 endings of 9 low-index faces that aren't polar, each in its smallest cell, at chemical potentials midway between those of the film's equilibria with its two neighbouring solids. In rev-vdW-DF2's tests of this slab with Cl, CO and an adatom, a finer k-mesh than the energies' moved an energy of adsorption by up to 0.02 eV (1.8%), a wider cell (where the site was the same) by 0.03 eV (2.3%), and more held layers by 0.09 eV (7.4%), where the percentages are of those energies' mean size. Its outer atoms shift off their symmetric places, in patterns that lie within 0.02 eV a cell of one another. The film is taken to be this form of the crystal, though it may grow in another, or be amorphous.", "method": "Plane-wave PAW DFT in our DFT code. rev-vdW-DF2 made the structures and vibrations, from starts that learned potentials proposed, and r²SCAN+rVV10, optB88-vdW and RPBE are single points on those structures. optB88-vdW is close kin to rev-vdW-DF2, so their agreement shows little. RPBE has no dispersion, so it binds large fragments too weakly, to the slab and to each other. A star marks what is adsorbed. Energies are electronic, with no zero-point energy unless they say so. PET-MAD ran with D3 dispersion. The slab is Mo32Si80, with its lowest 64 atoms held, in a cell of 1.65 nm² by 27.5 Å, with a dipole correction. Its k-mesh is 2×2 shifted for structures and 2×2 shifted for energies, which are extrapolated from a Gaussian smearing of 0.2 eV. Each energy had a search for lower electronic states. rev-vdW-DF2's also tested for a magnet, and the other methods have spin only where it found one. In a bond or a structure the slab's atoms are marked (s) and the layer's (l), and z is from the slab's highest atom under the layer alone. Atoms count as bonded within 1.22 times the sum of their covalent radii plus 0.1 Å, and hollows of different stacking aren't told apart. Wavenumbers are with the slab held still, so by the reduced mass the stretch of a bond to one of its atoms is too low, by up to about half where that atom is much the lighter. The layer is held still too, so the stretch of a heavy atom's bond to one of its light atoms can be several times too low. The layer's copies are spectators, and whatever the equation names is added to them. Every structure has that same count, which stay whole on the slab but are arranged anew, and its energy is taken against the layer alone, as its own search arranged it, which needn't be the lowest way. What is added can squeeze the spectators into the rest of a small cell, which can cost more than on a wide face at this coverage. Only a metal atom that is added, bare or in a complex, may bond to spectators, and not if one of its ligands is their like. Any other bond to one counts as another species, and so as another step. Whether such a layer would form, or last at a process's temperature, isn't tested here.", "the_layer_alone_in_rev-vdW-DF2": {"copies_by_their_bonds": {"C to 1 Si (×2)": 3}}, "known_errors": ["Against 9 binding energies of H, O and small molecules on Ru, Rh and Ir, derived from measurements, the mean absolute error was 0.33 eV (29% of the mean size) in rev-vdW-DF2, 0.49 (43%) in r²SCAN+rVV10, 0.33 (29%) in optB88-vdW and 0.29 (25%) in RPBE. In rev-vdW-DF2, all of them were too strong. RPBE's error is mostly that of NH₃ and two alkanes, which it binds too weakly or not at all. In rev-vdW-DF2, 7 differences between them of over 0.2 eV (0.61 on average) were 25% off, and 100% had the right sign. So rev-vdW-DF2 missed our pass mark (0.2 eV and 25%, with differences under 50% off and 85% right in sign). Trends between faces are barely tested. No measured case had a halogen, a precursor or a large ligand, or was on Mo or a compound.", "That check is of clean faces. Among spectators only two values were checked, water's binding among O on Ru and CO's barrier to burning among O on Rh (with 0.44 of a layer, against the measured 0.5), and the mean absolute error was 0.18 eV (20% of the mean size) in rev-vdW-DF2, 0.33 (37%) in r²SCAN+rVV10, 0.18 (21%) in optB88-vdW and 0.27 (30%) in RPBE. These are too few for a pass.", "A lower arrangement may exist. A fragment that is no step's reactant has seldom had such a start.", "Of 161 random states and tops on covered faces, a search twice as long from another seed found one lower by over 0.1 eV for 29 (18%), by 1.12 eV at most, and only a higher one for 25. It found one for 1 of the 2 that had none.", "In 14 random cases with no spin in the narrower cells, VASP's r²SCAN+rVV10 gave the saddles' heights over their two ends within 0.008 eV of this program's on average (1.0% of their mean size), and 0.04 eV at worst."], "search": "The learned potential PET-MAD relaxed 112 starts, and then 64 changes to the lowest. The starts brought the free molecule down onto the layer or into a hole in it, or took its poses from the clean face, so a lower form may lie behind a barrier. Some were set aside, as a spectator rose out of contact with the slab (19 starts). Another learned potential relaxed the lowest again. DFT relaxed 4 of the proposed structures.", "reaction": "SiH3CH3(g) → SiH3CH3*", "its_energy_eV": {"covered": {"rev-vdW-DF2": -0.42, "r²SCAN+rVV10": -0.4, "optB88-vdW": -0.52, "RPBE": 0.15, "range": "0.67 eV, 180% of their mean size (0.12 eV without RPBE)", "signs": "differ, but only by RPBE's"}, "clean": {"rev-vdW-DF2": -0.32, "r²SCAN+rVV10": -0.32, "optB88-vdW": -0.38, "RPBE": 0.14}}, "rise_from_the_clean_face_eV": {"rev-vdW-DF2": -0.11, "r²SCAN+rVV10": -0.09, "optB88-vdW": -0.15, "RPBE": 0.01, "range": "0.16 eV, of values near zero (0.06 eV without RPBE)", "signs": "too near zero to tell"}, "in_rev-vdW-DF2": {"bonded": "it lies clear of the slab", "bonded_on_the_clean_face": "no bond to the slab", "bonds_to_the_slab_Å": "none, and the nearest contact is 2.82 Å", "own_bonds_Å": {"C1–H2": 1.1, "C1–H3": 1.1, "C1–H4": 1.1, "C1–Si5": 1.88, "Si5–H6": 1.5, "Si5–H7": 1.5, "Si5–H8": 1.49}, "bader_charge_e": -0.03, "bader_charges_e": {"C1": -0.73, "H2": 0.01, "H3": 0.01, "H4": 0.02, "Si5": 2.65, "H6": -0.67, "H7": -0.67, "H8": -0.66}, "work_function_eV": {"the_layer_alone": 4.27, "with_it": 4.27}, "wavenumbers_cm-1": "31 36 61 65 83 105 204 505 508 685 849 856 904 910 923 1237 1400 1403 2091 2137 2151 2932 3007 3013", "to_the_nearest_spectators_Å": ["H6–H(l) 2.45", "Si5–H(l) 3.69", "H6–H(l) 4.49"], "structure_Å": "C1 0.00 0.00 2.87; H2 -0.17 -1.04 3.21; H3 -0.73 0.64 3.39; H4 -0.20 0.05 1.79; Si5 1.76 0.54 3.26; H6 2.74 -0.38 2.58; H7 2.02 1.93 2.76; H8 2.03 0.50 4.72; H(l) 5.05 0.41 2.33; H(l) 1.69 -3.02 2.28; H(l) 5.78 -3.68 2.51"}, "notes": ["Some of the clean face's values are from a cell of another width."], "run_times": ["a search for a fragment's layers with the learned potential PET-MAD (172 atoms): 1,796 s on 16 vCPUs (AMD EPYC).", "anneals by molecular dynamics, and relaxations with a learned potential, and not DFT (148 atoms): 67 s on one shared H100.", "relaxations with a learned potential, and not DFT, 2 runs (148 to 156 atoms): 3 s each on one shared H100.", "rev-vdW-DF2 relaxation of a slab in our DFT code, 8 runs (148 to 156 atoms): 180 to 810 s each on 16 vCPUs (AMD EPYC, Intel Xeon).", "rev-vdW-DF2 single point on a slab in our DFT code, with a search for lower electronic states, 4 runs (148 to 156 atoms): 74 to 316 s each on 16 vCPUs (AMD EPYC, Intel Xeon).", "a search for a fragment's poses with the learned potential PET-MAD (120 atoms): 258 s on 16 vCPUs (AMD EPYC).", "a search for a fragment's poses among spectators with the learned potential PET-MAD (156 atoms): 1,285 s on 16 vCPUs (Intel Xeon).", "r²SCAN+rVV10 single point on a slab in our DFT code, with a search for lower electronic states, 2 runs (148 to 156 atoms): 112 to 122 s each on 16 vCPUs (AMD EPYC).", "optB88-vdW single point on a slab in our DFT code, with a search for lower electronic states, 2 runs (148 to 156 atoms): 43 to 65 s each on 16 vCPUs (AMD EPYC, Intel Xeon).", "RPBE single point on a slab in our DFT code, with a search for lower electronic states, 2 runs (148 to 156 atoms): 35 s each on 16 vCPUs (AMD EPYC).", "rev-vdW-DF2 force constants of an adsorbate by finite differences in our DFT code, 2 runs (156 atoms): 563 to 638 s each on 16 vCPUs (AMD EPYC, Intel Xeon)."]}